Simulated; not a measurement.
{"series": "The ions of TaX (X doubly bound), in the gas", "what_changes": "the ligand X", "about": "These values are gathered from the members' own records, and the series may have further members that aren't given here. A pair of members is compared in the methods that have both. The methods disagree on it if two put it in opposite orders, each by more than any stated margin, and it's otherwise too close to tell if one is within that margin. Signs are counted likewise. A percentage is null where the mean size is within the margin. Agreement between methods doesn't show that they're right.", "quantities": [{"quantity": "the vertical ionisation energy, in eV", "methods_and_checks": ["Single points in PySCF, in a triple-zeta basis with diffuse functions (quadruple zeta for CCSD(T)), on ωB97X-D3(BJ) structures, with a shared spin–orbit shift and, unless the value is vertical, zero-point energy. A member may never have been made. The check that follows covers only the members that are marked as within it. On 24 measured vertical ionisation energies of transition metals' compounds (d⁰ and d¹⁰ halides and oxides, metallocenes and two carbonyls), ωB97M-V is off by a mean of 0.22 eV (2.3%), which passes the limit of 5% that was set beforehand, as do its trends."], "members": [{"member": "TaO (X = O)", "ωB97M-V": 8.11, "PBE0-D3(BJ)": 7.82, "r²SCAN-D4": 7.79, "B2GP-PLYP-D3(BJ)": 7.88, "CCSD(T)": 7.99}, {"member": "TaS (X = S)", "note": "The methods disagree on the spin of TaS: the quartet is lower in PBE0-D3(BJ) and r²SCAN-D4, by up to 0.15 eV. The relaxed TaS is taken as the doublet in every method.", "ωB97M-V": 7.65, "PBE0-D3(BJ)": 7.35, "r²SCAN-D4": 7.19, "B2GP-PLYP-D3(BJ)": 7.47, "CCSD(T)": 7.56}, {"member": "Ta(NtBu) (X = NtBu, tert-butylimido)", "note": "In ωB97M-V, Ta(NtBu)⁺ at the neutral's structure is a mixture of spins (⟨S²⟩ is 0.65, against 0.00 for a pure singlet), and no energy is corrected for that.", "ωB97M-V": 6.89, "PBE0-D3(BJ)": 6.73, "r²SCAN-D4": 6.6, "B2GP-PLYP-D3(BJ)": 6.73, "CCSD(T)": 6.92}], "agreement": {"margin": 0.05, "all methods": {"on_each_member's_sign": {"agree": 3, "disagree": 0}, "on_each_pair's_order": {"agree": 3, "disagree": 0}}, "PBE0-D3(BJ) against ωB97M-V": {"on_each_member's_sign": {"agree": 3, "disagree": 0}, "on_each_pair's_order": {"agree": 3, "disagree": 0}, "mean_difference": -0.25, "mean_absolute_difference_as_percent_of_the_mean_size": 3.3, "mean_absolute_difference_in_changes_between_members_as_percent_of_their_mean_size": 11.5}, "r²SCAN-D4 against ωB97M-V": {"on_each_member's_sign": {"agree": 3, "disagree": 0}, "on_each_pair's_order": {"agree": 3, "disagree": 0}, "mean_difference": -0.357, "mean_absolute_difference_as_percent_of_the_mean_size": 4.7, "mean_absolute_difference_in_changes_between_members_as_percent_of_their_mean_size": 13.9}, "B2GP-PLYP-D3(BJ) against ωB97M-V": {"on_each_member's_sign": {"agree": 3, "disagree": 0}, "on_each_pair's_order": {"agree": 3, "disagree": 0}, "mean_difference": -0.19, "mean_absolute_difference_as_percent_of_the_mean_size": 2.5, "mean_absolute_difference_in_changes_between_members_as_percent_of_their_mean_size": 5.7}, "CCSD(T) against ωB97M-V": {"on_each_member's_sign": {"agree": 3, "disagree": 0}, "on_each_pair's_order": {"agree": 3, "disagree": 0}, "mean_difference": -0.06, "mean_absolute_difference_as_percent_of_the_mean_size": 1.1, "mean_absolute_difference_in_changes_between_members_as_percent_of_their_mean_size": 12.3}}}, {"quantity": "the adiabatic ionisation energy, in eV", "methods_and_checks": ["Single points in PySCF, in a triple-zeta basis with diffuse functions (quadruple zeta for CCSD(T)), on ωB97X-D3(BJ) structures, with a shared spin–orbit shift and, unless the value is vertical, zero-point energy. A member may never have been made. Each ion has the lowest form that any start reached. Other isomers weren't searched for, and may lie lower. The check that follows covers only the members that are marked as within it. On 23 measured adiabatic ionisation energies of transition metals' compounds (small oxides, carbonyls, Cp compounds and three monofluorides), ωB97M-V is off by a mean of 0.22 eV (2.9%), which passes the limit of 5% that was set beforehand, as do its trends."], "members": [{"member": "TaO (X = O)", "ωB97M-V": 8.08, "PBE0-D3(BJ)": 7.8, "r²SCAN-D4": 7.77, "B2GP-PLYP-D3(BJ)": 7.89, "CCSD(T)": 8.0}, {"member": "TaS (X = S)", "note": "The methods disagree on the spin of TaS: the quartet is lower in PBE0-D3(BJ) and r²SCAN-D4, by up to 0.15 eV. The relaxed TaS is taken as the doublet in every method. The singlet of TaS⁺ lies too close to its triplet to be sure of its spin.", "ωB97M-V": 7.63, "PBE0-D3(BJ)": 7.34, "r²SCAN-D4": 7.18, "B2GP-PLYP-D3(BJ)": 7.46, "CCSD(T)": 7.58}, {"member": "Ta(NtBu) (X = NtBu, tert-butylimido)", "note": "The methods disagree on the spin of Ta(NtBu)⁺: the triplet is lower in PBE0-D3(BJ) and r²SCAN-D4, by up to 0.06 eV. The relaxed Ta(NtBu)⁺ is taken as the singlet in every method. In ωB97M-V, Ta(NtBu)⁺ is a mixture of spins (⟨S²⟩ is 0.63, against 0.00 for a pure singlet), and no energy is corrected for that.", "ωB97M-V": 6.89, "PBE0-D3(BJ)": 6.74, "r²SCAN-D4": 6.64, "B2GP-PLYP-D3(BJ)": 6.77, "CCSD(T)": 6.97}], "agreement": {"margin": 0.05, "all methods": {"on_each_member's_sign": {"agree": 3, "disagree": 0}, "on_each_pair's_order": {"agree": 3, "disagree": 0}}, "PBE0-D3(BJ) against ωB97M-V": {"on_each_member's_sign": {"agree": 3, "disagree": 0}, "on_each_pair's_order": {"agree": 3, "disagree": 0}, "mean_difference": -0.24, "mean_absolute_difference_as_percent_of_the_mean_size": 3.2, "mean_absolute_difference_in_changes_between_members_as_percent_of_their_mean_size": 11.8}, "r²SCAN-D4 against ωB97M-V": {"on_each_member's_sign": {"agree": 3, "disagree": 0}, "on_each_pair's_order": {"agree": 3, "disagree": 0}, "mean_difference": -0.337, "mean_absolute_difference_as_percent_of_the_mean_size": 4.5, "mean_absolute_difference_in_changes_between_members_as_percent_of_their_mean_size": 16.8}, "B2GP-PLYP-D3(BJ) against ωB97M-V": {"on_each_member's_sign": {"agree": 3, "disagree": 0}, "on_each_pair's_order": {"agree": 3, "disagree": 0}, "mean_difference": -0.16, "mean_absolute_difference_as_percent_of_the_mean_size": 2.1, "mean_absolute_difference_in_changes_between_members_as_percent_of_their_mean_size": 5.9}, "CCSD(T) against ωB97M-V": {"on_each_member's_sign": {"agree": 3, "disagree": 0}, "on_each_pair's_order": {"agree": 3, "disagree": 0}, "mean_difference": -0.0167, "mean_absolute_difference_as_percent_of_the_mean_size": 0.9, "mean_absolute_difference_in_changes_between_members_as_percent_of_their_mean_size": 13.4}}}, {"quantity": "the adiabatic electron affinity, in eV"}, {"quantity": "the peak of the total cross section for ionisation by electrons, in Å²", "methods_and_checks": ["The binary-encounter-Bethe (BEB) model, on PySCF's Hartree–Fock orbitals with its threshold moved to DFT's ionisation energy, or on G₀W₀'s levels from ωB97X-D3(BJ). Both have core potentials beyond Ne. On 1 measured peak cross section of a transition metal's compound, BEB on Hartree–Fock's levels is off by 0.30 Å² (2.0%), but that is too few to judge."], "members": [{"member": "TaO (X = O)", "BEB on Hartree–Fock's levels": 6.6, "BEB on G₀W₀'s levels": 7.53}, {"member": "TaS (X = S)", "note": "The methods disagree on the spin of TaS: the quartet is lower in PBE0-D3(BJ) and r²SCAN-D4, by up to 0.15 eV. The relaxed TaS is taken as the doublet in every method.", "BEB on Hartree–Fock's levels": 9.62, "BEB on G₀W₀'s levels": 10.9}, {"member": "Ta(NtBu) (X = NtBu, tert-butylimido)", "BEB on Hartree–Fock's levels": 18.8, "BEB on G₀W₀'s levels": 21.1}], "agreement": {"BEB on G₀W₀'s levels against BEB on Hartree–Fock's levels": {"on_each_member's_sign": {"agree": 3, "disagree": 0}, "on_each_pair's_order": {"agree": 3, "disagree": 0}, "mean_difference": 1.5, "mean_absolute_difference_as_percent_of_the_mean_size": 12.9, "mean_absolute_difference_in_changes_between_members_as_percent_of_their_mean_size": 11.2}}}, {"quantity": "the mean static electronic polarisability, in Å³", "methods_and_checks": ["ωB97M-V without its VV10 term, in PySCF, with all electrons in x2c-TZVPPall and diffuse functions. The polarisability is the electronic part alone, from the dipole in small static fields. The check that follows covers only the members that are marked as within it. On 16 measured polarisabilities (of hydrides, halides, three metallocenes and OsO4), ωB97M-V is off by a mean of 0.31 Å³ (3.6%), which passes the limit of 6% that was set beforehand, as do its trends."], "members": [{"member": "TaO (X = O)", "ωB97M-V": 10.7}, {"member": "TaS (X = S)", "note": "The methods disagree on the spin of TaS: the quartet is lower in PBE0-D3(BJ) and r²SCAN-D4, by up to 0.15 eV. The relaxed TaS is taken as the doublet in every method.", "ωB97M-V": 13.9}, {"member": "Ta(NtBu) (X = NtBu, tert-butylimido)", "ωB97M-V": 20.7}]}]}